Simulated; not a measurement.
{"material": "amorphous SiO₂/largely crystalline HfO₂ with an oxide layer of 50% La and 50% Tm", "family": "dipole layers between amorphous silica and largely crystalline hafnia", "design": {"dopant": "La", "codopant": "Tm", "share": 50}, "added_cations_1e14_per_cm2": {"La": 3.63, "Tm": 3.63}, "method": "Learned potentials made this structure. NEP89 quenched the two films, and PET-MAD relaxed them, and then, with every mass set to 25 u, melted the middle of the stack at 5000 K, held it at 3200 K for 4.5 ps, cooled it to 1400 K in 9 ps and then to 100 K, and relaxed it. r²SCAN in our DFT code at 500 eV (PAW, Γ point, dipole correction) then relaxed it for up to 12 steps, towards 0.12 eV/Å. Atoms tagged 0 stayed where the potentials put them, and those tagged 2 moved as one body. The undoped stacks' and crystalline oxides' values were calculated beforehand in our DFT code, with the same PAW files. A threshold shift is the vacuum step of a blank, which is the same stack with a layer of HfO₂, less this stack's. The learned potential is poor for open 4f shells, so it melted Lu in place of Tm, and only the DFT relaxation tells the two apart. There Tm is trivalent, with its 4f electrons held in the core, so their levels are left out of the gap.", "check_against_measurements": "This method missed its check: for six elements, differences between mean shifts were 0.32 V off, where 0.25 was allowed and predicting no change gives 0.44. That supports a large change's direction, and not its size. The other quantities are unchecked. No measured shift was compared for Tm.", "limits": "There is no silicon channel, gate metal or fixed charge, and the layer was put at the interface by hand. The potentials have no explicit long-range electrostatics. PET-MAD's energies favour large dipoles more than r²SCAN's do, so it probably exaggerates differences between layers. The slab's free faces can set its gap. The melt's height is fixed by an assumed volume for each oxide, which the added thickness mostly repeats.", "note": "This is one small glass. Its step scatters from glass to glass by 0.6 to 1.2 V, depending on the layer, so only the mean of many is a prediction. A state's shares are as our DFT code divides it among the atoms, and another division would give other shares.", "caution": "Some of these results are doubtful; see the notes after them.", "zero_of_the_shifts": "The blank only adds HfO₂ to HfO₂, which should shift nothing, yet its vacuum step lies 0.26 ± 0.05 V from that of the stack with no layer, for an unknown cause. So the zero of these shifts is unsure by about that much, and those from the blank were mostly more negative than the measured ones.", "threshold_shift_of_all_cells_V": {"mean": -0.441, "standard_error": 0.075, "cells": 128, "mean_from_the_stack_with_no_layer": -0.177}, "r2SCAN": {"vacuum_step_hafnia_less_silica_eV": -0.43, "slab_gap_eV": 4.112, "highest_filled_state_shares": {"Si": 0.0, "O": 0.95, "Hf": 0.04, "La": 0.0, "Tm": 0.01}, "lowest_empty_state_shares": {"Si": 0.01, "O": 0.13, "Hf": 0.0, "La": 0.85, "Tm": 0.0}, "threshold_shift_V": -1.875, "largest_force_left_eV_per_angstrom": 0.089, "dopants": {"La": {"effective_coordination_number": 4.78, "oxygen_bond_angstrom": 2.39, "share_of_its_oxygens_on_Si": 0.53, "share_of_its_oxygens_on_Hf": 0.47}, "Tm": {"effective_coordination_number": 5.36, "oxygen_bond_angstrom": 2.223, "share_of_its_oxygens_on_Si": 0.39, "share_of_its_oxygens_on_Hf": 0.67}}, "Si_O_Si_bridges": 39, "oxygens_on_one_Si": 18, "O_O_bonds": 0}, "structure_from_the_learned_potentials": {"cell_angstrom": [10.5, 10.5, 29.0], "elements": "Si O Si Si Si O O Si O O Si O O O O O Si O Si O O O O Si O Si Si O O O O Si O O O Si Si Si O O O Si Si Si Si O Si O O O O O O Si O O Si O O O O O O O O O Si O O Si O O Hf Hf O O O O Hf O Hf O O O O O O O Hf O O O O Hf Hf O O O Hf Hf O O Hf Hf O O O Hf O O O O O O O Hf Hf O Hf O O O O O O O O Hf O Hf O Hf Hf O O Hf O Hf O Hf O Hf Hf O O O O La O La O Tm O O Tm O O O La O Tm O La Tm", "tags": "00010100000110000111010101100011010000111011011010101100001101001110101121222121112211121121222212212221221122112221221111221112121121122122111111111111111111111111", "positions_angstrom": [[4.517, 4.554, 6.24], [3.075, 4.313, 6.933], [4.161, 9.939, 6.257], [4.604, 9.842, 14.259], [8.043, 7.101, 6.323], [4.281, 0.586, 10.309], [4.951, 3.144, 5.584], [3.866, 0.668, 8.738], [1.1, 3.578, 8.6], [8.564, 9.489, 8.689], [5.426, 1.963, 6.6], [7.78, 7.297, 10.433], [4.968, 0.683, 15.078], [9.339, 2.092, 8.328], [1.422, 2.11, 6.493], [8.844, 5.83, 5.726], [1.598, 0.598, 7.073], [5.532, 8.596, 14.609], [4.426, 1.21, 11.886], [10.284, 7.691, 9.584], [9.036, 8.365, 6.385], [6.954, 4.541, 11.229], [6.899, 2.22, 7.166], [1.082, 7.407, 10.529], [2.257, 0.732, 8.552], [7.518, 6.071, 11.518], [8.871, 8.428, 9.922], [7.51, 6.721, 7.82], [4.508, 1.939, 7.954], [8.569, 0.456, 6.431], [4.706, 6.189, 14.907], [7.684, 4.258, 15.128], [5.689, 4.797, 7.347], [7.175, 0.272, 19.957], [2.621, 10.382, 6.038], [6.006, 6.187, 8.119], [9.541, 4.578, 6.442], [8.461, 1.982, 6.947], [6.379, 6.669, 12.563], [3.774, 6.953, 12.54], [2.484, 7.664, 9.846], [9.264, 9.726, 7.221], [6.215, 3.67, 12.402], [0.108, 4.222, 18.988], [1.624, 3.633, 7.047], [3.234, 2.038, 12.51], [10.404, 9.729, 12.041], [5.227, 0.574, 5.786], [5.549, 6.265, 9.651], [0.638, 4.596, 6.183], [9.823, 3.747, 10.535], [5.017, 7.252, 7.398], [9.041, 9.348, 11.229], [4.951, 6.146, 13.299], [9.304, 4.631, 8.075], [4.519, 5.859, 5.249], [5.155, 7.275, 5.772], [0.322, 10.137, 7.266], [7.465, 5.847, 15.302], [0.345, 0.708, 11.663], [6.736, 7.377, 5.388], [0.963, 8.455, 11.83], [4.384, 8.617, 5.351], [4.37, 9.854, 7.897], [0.467, 3.946, 12.834], [0.947, 5.905, 11.152], [10.325, 4.845, 11.673], [8.979, 3.137, 5.925], [9.184, 4.923, 18.392], [10.008, 3.449, 8.96], [5.793, 2.179, 11.923], [9.016, 5.742, 12.103], [3.734, 2.998, 22.231], [2.179, 6.897, 19.594], [8.978, 1.587, 21.745], [3.736, 1.625, 23.705], [1.987, 4.116, 21.928], [10.232, 7.318, 14.96], [0.236, 3.001, 22.226], [7.208, 2.847, 20.069], [5.565, 1.629, 19.641], [3.855, 3.268, 15.492], [5.483, 1.587, 21.745], [3.732, 6.885, 23.676], [8.929, 10.212, 18.14], [3.814, 7.986, 20.121], [7.334, 8.063, 19.877], [1.989, 9.372, 21.917], [5.421, 6.736, 19.452], [1.106, 2.063, 14.975], [7.235, 4.446, 23.749], [2.228, 9.859, 18.785], [3.731, 4.443, 23.751], [0.238, 8.256, 22.197], [5.483, 5.594, 23.315], [8.983, 4.113, 21.934], [7.499, 8.685, 16.435], [3.741, 9.682, 23.735], [8.988, 0.331, 23.323], [7.009, 9.458, 18.307], [5.483, 4.113, 21.939], [0.237, 4.446, 23.744], [7.238, 8.252, 22.201], [5.051, 2.025, 16.52], [0.234, 6.885, 23.669], [5.48, 6.84, 21.723], [3.672, 2.19, 20.114], [9.004, 6.679, 19.603], [5.492, 9.37, 21.92], [1.987, 6.845, 21.719], [1.769, 6.776, 17.63], [7.342, 3.588, 13.627], [7.232, 1.628, 23.706], [0.239, 9.683, 23.735], [0.237, 1.627, 23.696], [8.926, 1.258, 19.634], [3.739, 8.253, 22.198], [7.232, 6.886, 23.677], [7.157, 4.09, 18.32], [5.475, 8.094, 17.893], [0.866, 3.981, 17.572], [10.042, 9.802, 13.6], [8.979, 6.842, 21.72], [7.241, 9.682, 23.74], [9.093, 1.028, 15.401], [8.639, 2.491, 18.003], [0.16, 0.286, 19.984], [1.986, 5.594, 23.308], [9.535, 7.539, 17.881], [7.232, 2.999, 22.232], [0.121, 2.903, 19.946], [6.156, 7.235, 16.067], [8.984, 5.593, 23.31], [3.702, 5.589, 19.273], [7.164, 5.568, 19.732], [5.49, 0.331, 23.324], [1.991, 1.589, 21.743], [10.023, 2.32, 16.518], [8.987, 9.37, 21.918], [1.99, 0.331, 23.321], [0.518, 5.511, 19.86], [1.996, 1.207, 19.376], [0.271, 9.332, 18.451], [0.264, 8.016, 20.061], [3.336, 1.528, 17.524], [5.374, 3.145, 18.29], [4.716, 10.243, 12.626], [9.774, 1.862, 13.284], [3.04, 9.54, 14.647], [3.388, 4.996, 16.957], [6.798, 3.408, 16.202], [2.15, 0.453, 16.123], [5.864, 5.679, 17.551], [0.733, 1.26, 17.686], [2.404, 3.462, 13.931], [9.283, 4.007, 15.46], [4.908, 4.523, 12.914], [1.85, 5.36, 15.131], [4.522, 8.027, 10.569], [5.816, 0.544, 17.875], [10.487, 5.943, 16.491], [0.737, 9.391, 16.446], [1.799, 7.54, 14.19], [9.345, 9.242, 15.523]]}, "structure_after_r2SCAN": {"cell_angstrom": [10.5, 10.5, 29.0], "elements": "Si O Si Si Si O O Si O O Si O O O O O Si O Si O O O O Si O Si Si O O O O Si O O O Si Si Si O O O Si Si Si Si O Si O O O O O O Si O O Si O O O O O O O O O Si O O Si O O Hf Hf O O O O Hf O Hf O O O O O O O Hf O O O O Hf Hf O O O Hf Hf O O Hf Hf O O O Hf O O O O O O O Hf Hf O Hf O O O O O O O O Hf O Hf O Hf Hf O O Hf O Hf O Hf O Hf Hf O O O O La O La O Tm O O Tm O O O La O Tm O La Tm", "tags": "00010100000110000111010101100011010000111011011010101100001101001110101121222121112211121121222212212221221122112221221111221112121121122122111111111111111111111111", "positions_angstrom": [[4.517, 4.554, 6.24], [3.075, 4.313, 6.933], [4.161, 9.939, 6.257], [5.067, 9.891, 14.046], [8.043, 7.101, 6.323], [4.382, 0.568, 10.248], [4.951, 3.144, 5.584], [3.866, 0.668, 8.738], [1.1, 3.578, 8.6], [8.564, 9.489, 8.689], [5.426, 1.963, 6.6], [7.944, 7.302, 10.324], [5.446, 0.748, 14.826], [9.339, 2.092, 8.328], [1.422, 2.11, 6.493], [8.844, 5.83, 5.726], [1.598, 0.598, 7.073], [5.965, 8.626, 14.367], [4.702, 1.232, 11.765], [10.418, 7.755, 9.339], [9.036, 8.365, 6.385], [7.177, 4.603, 11.03], [6.899, 2.22, 7.166], [1.269, 7.377, 10.175], [2.257, 0.732, 8.552], [7.751, 6.098, 11.417], [9.027, 8.425, 9.861], [7.51, 6.721, 7.82], [4.508, 1.939, 7.954], [8.569, 0.456, 6.431], [5.042, 6.254, 14.748], [8.072, 4.287, 14.852], [5.689, 4.797, 7.347], [7.661, 0.312, 19.654], [2.621, 10.382, 6.038], [6.006, 6.187, 8.119], [9.541, 4.578, 6.442], [8.461, 1.982, 6.947], [6.664, 6.669, 12.496], [4.03, 6.983, 12.386], [2.65, 7.582, 9.442], [9.264, 9.726, 7.221], [6.467, 3.714, 12.203], [0.572, 4.278, 18.681], [1.624, 3.633, 7.047], [3.494, 2.009, 12.409], [10.794, 9.697, 11.775], [5.227, 0.574, 5.786], [5.606, 6.284, 9.65], [0.638, 4.596, 6.183], [9.881, 3.698, 10.544], [5.017, 7.252, 7.398], [9.322, 9.239, 11.218], [5.218, 6.185, 13.141], [9.304, 4.631, 8.075], [4.519, 5.859, 5.249], [5.155, 7.275, 5.772], [0.322, 10.137, 7.266], [7.865, 5.871, 15.04], [0.612, 0.65, 11.215], [6.736, 7.377, 5.388], [1.32, 8.419, 11.486], [4.384, 8.617, 5.351], [4.37, 9.854, 7.897], [0.829, 4.056, 12.621], [1.072, 5.871, 10.752], [10.536, 4.892, 11.516], [8.979, 3.137, 5.925], [9.641, 4.976, 18.101], [10.008, 3.449, 8.96], [6.021, 2.242, 11.689], [9.259, 5.797, 11.989], [4.216, 3.044, 21.925], [2.64, 7.007, 19.298], [9.459, 1.634, 21.439], [4.218, 1.672, 23.399], [2.469, 4.162, 21.622], [10.553, 7.386, 14.692], [0.717, 3.048, 21.92], [7.686, 2.887, 19.771], [6.034, 1.665, 19.351], [4.229, 3.3, 15.274], [5.965, 1.634, 21.439], [4.214, 6.932, 23.37], [9.392, 10.266, 17.779], [4.299, 8.062, 19.82], [7.81, 8.117, 19.577], [2.471, 9.419, 21.611], [5.884, 6.79, 19.172], [1.513, 2.173, 14.699], [7.717, 4.493, 23.443], [2.686, 9.88, 18.48], [4.213, 4.49, 23.445], [0.72, 8.302, 21.891], [5.965, 5.64, 23.008], [9.465, 4.159, 21.628], [7.928, 8.718, 16.147], [4.222, 9.728, 23.429], [9.469, 0.378, 23.016], [7.47, 9.51, 18.012], [5.964, 4.16, 21.633], [0.719, 4.492, 23.438], [7.719, 8.299, 21.895], [5.496, 2.097, 16.27], [0.716, 6.932, 23.363], [5.962, 6.887, 21.417], [4.148, 2.218, 19.827], [9.469, 6.733, 19.308], [5.974, 9.417, 21.614], [2.469, 6.892, 21.412], [2.195, 6.871, 17.342], [7.634, 3.627, 13.376], [7.714, 1.674, 23.4], [0.721, 9.73, 23.429], [0.718, 1.673, 23.39], [9.399, 1.305, 19.324], [4.221, 8.3, 21.892], [7.714, 6.932, 23.371], [7.61, 4.139, 18.061], [5.926, 8.156, 17.621], [1.303, 4.029, 17.253], [10.732, 9.844, 13.368], [9.461, 6.889, 21.413], [7.723, 9.729, 23.434], [9.524, 1.095, 15.039], [9.085, 2.544, 17.7], [0.621, 0.327, 19.662], [2.468, 5.64, 23.001], [9.981, 7.596, 17.579], [7.714, 3.046, 21.926], [0.588, 2.956, 19.632], [6.59, 7.275, 15.822], [9.466, 5.64, 23.004], [4.139, 5.67, 19.001], [7.634, 5.617, 19.456], [5.972, 0.378, 23.018], [2.472, 1.636, 21.437], [10.446, 2.368, 16.209], [9.469, 9.417, 21.612], [2.472, 0.378, 23.015], [0.999, 5.563, 19.546], [2.47, 1.24, 19.069], [0.735, 9.379, 18.128], [0.724, 8.076, 19.753], [3.778, 1.572, 17.28], [5.825, 3.195, 18.032], [5.144, 10.278, 12.42], [10.302, 1.878, 12.957], [3.501, 9.622, 14.402], [3.802, 5.086, 16.715], [7.212, 3.442, 15.94], [2.604, 0.559, 15.822], [6.304, 5.729, 17.302], [1.162, 1.29, 17.367], [2.807, 3.631, 13.712], [9.673, 4.041, 15.153], [5.148, 4.553, 12.75], [2.215, 5.479, 14.866], [4.581, 8.107, 10.387], [6.277, 0.599, 17.581], [10.863, 5.976, 16.189], [1.212, 9.441, 16.106], [2.131, 7.725, 14.021], [9.764, 9.341, 15.27]]}, "notes_on_the_results": {"known_limit": "Where our DFT code holds a lanthanide's 4f shell in the core, it uses pslibrary's PAW files with an added f projector. That projector was set by agreement with VASP, so a repeat in VASP isn't wholly independent. "}, "run_times": ["melt and quench of 2 cells with the learned potential PET-MAD, 64 runs (164 atoms): 2,121 to 5,505 s each on 4 vCPUs (AMD EPYC, Intel Xeon).", "r²SCAN relaxation in our DFT code, 128 runs (164 atoms): 119 to 1,366 s each on 16 vCPUs (AMD EPYC, Intel Xeon).", "HSE06 single point in our DFT code, 4 runs (164 atoms): 464 to 1,400 s each on 16 vCPUs (AMD EPYC, Intel Xeon)."]}